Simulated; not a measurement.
{"formula": "RbZnAuS2", "space_group": "Cmme", "property": "spin–orbit splittings at the band edges", "method": {"name": "r²SCAN with spin–orbit coupling", "program": "dft", "known_error": "In our tests on 11 semiconductors with no atom heavier than tellurium, r²SCAN's split-off energies were typically 5% under the measured ones (in Carrier and Wei, arXiv:cond-mat/0403409), while its gaps are usually too narrow, and its spin splittings have had only one test against measurement (Sakano et al., arXiv:1205.3005)."}, "notes": ["The bands, and so the gap, were made self-consistent with spin–orbit coupling, with no atom moved.", "The crystal has an inversion, which with time reversal keeps every level twofold, so no band's spins are split.", "Coordinates of k are in the reciprocal axes of the conventional cell.", "The remaining notes are on the crystal's structure and ground state.", "The gap in r²SCAN+rVV10 is typically 20 to 30% too narrow, by our tests.", "With spin–orbit coupling a gap in r²SCAN+rVV10 is usually too narrow, so it needn't be nearer the real one than the gap without."], "values": {"r²SCAN_gap_without_the_coupling_eV": 2.1, "r²SCAN_gap_with_the_coupling_eV": 1.91, "valence_top_at": "Γ", "conduction_bottom_at": "zone-boundary point k = (0, 1, 0)", "valence_spin_splitting_meV": 0, "valence_spin_splitting_coefficient_α_eV_Å": 0, "conduction_spin_splitting_meV": 0, "conduction_spin_splitting_coefficient_α_eV_Å": 0}, "structure": {"cell": {"a": 6.005, "b": 12.956, "c": 6.262}, "sites": [["Rb", "4g", 0, 0.25, 0.2606], ["Zn", "4a", 0.25, 0, 0], ["Au", "4d", 0, 0, 0.5], ["S", "8m", 0, 0.1044, 0.8023]], "relaxed_in": "r²SCAN+rVV10", "starting_structure": "a calculated one, made by putting other elements into a structure from the Materials Project or the Crystallography Open Database and relaxing it with the learned potential PET-OMat"}, "ground_state": {"method": "r²SCAN+rVV10", "program": "dft", "energy_above_hull_meV_per_atom": 9, "magnetic_order": "none"}, "notes_on_the_results": {"notes": ["Without the coupling, neither edge is a threefold level that lies clear of the other bands, so no split-off energy is given."]}, "run_times": {"this_property": ["r²SCAN single point, 2 runs (10 atoms): 8 s (36 k-points) and 18 s (144 k-points) on 4 vCPUs (Intel Xeon).", "r²SCAN single point with band energies, 2 runs (10 atoms, 36 k-points): 9 s (bands at 18 k-points) and 30 s (bands at 66 k-points) on 4 vCPUs.", "r²SCAN+SOC single point with band energies (10 atoms, 36 k-points, with a search for the band edges over many further k-points): 14 s on 16 vCPUs (Intel Xeon).", "Together these used 8.1 vCPU-minutes."]}}